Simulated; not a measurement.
{"formula": "YCoGa3Ge", "space_group": "I4mm", "property": "relaxed structure and formation energy", "method": {"name": "r²SCAN", "program": "dft", "known_error": "On alloys and other crystals with few anions or none in our tests, it missed measured formation enthalpies by 0.05 eV per atom and volumes by 1.5% on average. Its competing phases and elements may have used any of our builds. Put on one zero, their energies agreed within 0.13 meV per atom in nine of ten, but about one magnetic run in fifty ended in another state."}, "notes": ["A learned potential took the relaxation's first steps, and DFT finished it. No distortion of lower symmetry was looked for, except any that an order of spins or orbitals brings, so the crystal may be unstable against one.", "The hull is built from a list of measured and predicted phases of these elements, in the same method. Most of those were relaxed by a learned potential and then loosely by DFT, which in a few left the potential's cell as it was.", "In our tests the cohesive energies of 22 transition metals missed by 0.4 eV per atom on average, and a compound carries its elements' errors in proportion.", "The states at the Fermi level are averaged over about 0.1 eV.", "A label such as Y1 counts that element's sites, in the structure's order.", "Our list of phases has no other structure of this formula, so none was compared.", "r²SCAN puts the magnetic metals Cr, Fe and Co too low in energy beside many of their compounds, so one that has been made can seem unstable, most of all where that element is among its competing phases. In our tests, the formation energies of CoSb, Co₂P, Zr₂Co, HfCo₂, FeGe, FeSi and Cr₃Si lay about 0.1 to 0.2 eV per atom above measured ones, but those of Pt's alloys with Cr or Fe (CrPt₃, FePt, FePt₃ and Fe₃Pt) lay about as far below."], "structure": {"cell": {"a": 4.157, "c": 23.927}, "sites": [["Y", "2a", 0, 0, 0], ["Y", "2a", 0, 0, 0.2946], ["Co", "2a", 0, 0, 0.1424], ["Co", "2a", 0, 0, 0.8631], ["Ga", "4b", 0, 0.5, 0.0903], ["Ga", "4b", 0, 0.5, 0.1964], ["Ga", "4b", 0, 0.5, 0.4026], ["Ge", "2a", 0, 0, 0.4999], ["Ge", "2a", 0, 0, 0.7701]], "relaxed_in": "r²SCAN", "before_relaxation": {"source": "a calculated one, made by putting other elements into a structure from the Materials Project or the Crystallography Open Database and relaxing it with the learned potential PET-OMat", "space_group": "I4mm", "cell": {"a": 4.204, "c": 24.107}, "sites": [["Y", "2a", 0, 0, 0], ["Y", "2a", 0, 0, 0.2953], ["Co", "2a", 0, 0, 0.1424], ["Co", "2a", 0, 0, 0.8641], ["Ga", "4b", 0, 0.5, 0.0894], ["Ga", "4b", 0, 0.5, 0.1969], ["Ga", "4b", 0, 0.5, 0.4039], ["Ge", "2a", 0, 0, 0.498], ["Ge", "2a", 0, 0, 0.7708]]}}, "values": {"formation_energy_eV_per_atom": -0.479, "energy_above_hull_meV_per_atom": 15, "cohesive_energy_eV_per_atom": 4.02, "band_gap_eV": 0.0, "states_at_fermi_level_per_eV_per_atom": 0.25, "unenhanced_sommerfeld_coefficient_mJ_per_K2_per_mol_of_atoms": 0.59, "density_g_per_cm3": 6.9, "volume_Å3_per_atom": 17.23, "magnetic_order": "none", "dimensions_of_bonding": 3, "is_polar": true, "nearest_neighbours_Å": {"Co–Ge": 2.23, "Co–Ga": 2.28, "Y–Ge": 2.94}, "neighbours": {"Y1": "4 Ge at 2.94 Å and 8 Ga (4 at 3.00 and 4 at 3.12 Å)", "Y2": "4 Ge at 3.00 Å, 8 Ga (4 at 3.14 and 4 at 3.32 Å) and 4 Co at 3.37 Å", "Co1": "8 Ga (4 at 2.42 and 4 at 2.45 Å) [cube]", "Co2": "1 Ge at 2.23 Å, 4 Ga at 2.28 Å and 5 Y (1 at 3.27 and 4 at 3.37 Å)", "Ga1 and Ga2": "2 Co at 2.42 to 2.45 Å, 5 Ga (1 at 2.54 and 4 at 2.94 Å), 2 Y at 3.00 to 3.14 Å and 2 Ge at 2.73 to 3.00 Å", "Ga3": "2 Co at 2.28 Å (131° apart), 4 Ga at 2.94 Å, 2 Ge at 3.12 Å and 4 Y (2 at 3.12 and 2 at 3.32 Å)", "Ge1": "4 Y at 2.94 Å and 8 Ga (4 at 3.00 and 4 at 3.12 Å) [cuboctahedron]", "Ge2": "1 Co at 2.23 Å, 4 Ga at 2.73 Å and 4 Y at 3.00 Å"}, "lowest_mixture_of_other_formulas": [{"formula": "Y2CoGa4Ge2", "space_group": "I4/mmm", "share_of_atoms": 0.75, "formation_energy_eV_per_atom": -0.591, "structure_is_by_analogy": true}, {"formula": "CoGa2", "space_group": "P4/mmm", "share_of_atoms": 0.25, "formation_energy_eV_per_atom": -0.204, "structure_is_by_analogy": true}], "energy_above_that_mixture_meV_per_atom": 15}, "notes_on_the_results": {"notes": ["The formation energy is relative to hcp Y (ferromagnetic in r²SCAN, unlike the real metal; the moments lower that metal by about 40 meV per Y atom), ferromagnetic fcc Co (lower in r²SCAN than its usual form), α-Ga and diamond Ge.", "The relaxed crystal is itself among the listed phases, one built by analogy with a form of YNiGa₃Ge.", "No lower state came from starting with parallel or opposed spins.", "Its electrons could fill whole bands, but these overlap the next by at least 1.36 eV."]}, "run_times": {"relaxation_and_ground_state": ["r²SCAN single point, 8 runs (12 atoms): from 11 s (144 k-points, light settings) to 31 s (576 k-points) on 4 vCPUs (AMD EPYC), summing to 3.0 min.", "r²SCAN single point, 4 runs (24 atoms, spin-polarised, light settings): from 22 s (72 k-points) to 45 s (100 k-points) on 16 vCPUs (AMD EPYC), summing to 2.1 min.", "r²SCAN relaxation (12 atoms, 243 k-points, 5 steps): 13 s on 16 vCPUs (AMD EPYC).", "r²SCAN single point with band energies (12 atoms, 256 k-points, bands at 106 k-points): 10 s on 16 vCPUs (AMD EPYC).", "Together these used 52 vCPU-minutes."]}}